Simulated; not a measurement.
{"formula": "RbSn2(AsO4)3", "space_group": "R-3c", "property": "large polarons", "method": {"name": "r²SCAN, by Fröhlich's model and Feynman's solution of it, from the band masses, the Born charges and the vibrations at Γ", "program": "dft", "known_error": "In our tests on six simple semiconductors and halides, the electrons' coupling lay within 20% of the value that follows from measurements in five (listed by Devreese, arXiv:cond-mat/0004497) and was half of it in CuCl (whose measured phonon we took from memory), and holes, edges of d or f bands and compounds of Pb, Bi or Po weren't tested."}, "notes": ["Spin–orbit coupling is left out. Where an edge is made of the levels of Sn or As, other than s levels, it can change that carrier's mass severalfold, and the other values change with the mass.", "Masses are in electron masses, at the polar phonons' energy from each band edge, and α is the Fröhlich coupling. The model leaves out short-range forces, which can trap a carrier whatever its α.", "The remaining notes are on the crystal's structure and ground state.", "The gap in r²SCAN is typically 20 to 30% too narrow, by our tests."], "caution": "Some of these results are doubtful; see the notes after them.", "structure": {"cell": {"a": 8.787, "c": 24.876}, "sites": [["Rb", "6b", 0, 0, 0], ["Sn", "12c", 0, 0, 0.1512], ["As", "18e", 0.2797, 0, 0.25], ["O", "36f", 0.0344, 0.1929, 0.9012], ["O", "36f", 0.0754, 0.2183, 0.1968]], "relaxed_in": "r²SCAN", "starting_structure": "a calculated one from the Materials Cloud three-dimensional crystals database, as copied in the data set Massive Atomic Diversity"}, "values": {"electron_frohlich_coupling": null, "electron_polaron_binding_meV": null, "electron_polaron_mass_m_e": null, "hole_frohlich_coupling": null, "hole_polaron_binding_meV": null, "hole_polaron_mass_m_e": null, "mean_longitudinal_polar_phonon_meV": null}, "ground_state": {"method": "r²SCAN", "program": "dft", "energy_above_hull_meV_per_atom": 11, "magnetic_order": "none"}, "notes_on_the_results": {"notes": ["A vibration at Γ is imaginary, at 83i cm⁻¹, so the crystal would distort. That vibration's kinetic energy is 96% O.", "ε∞ is 2.96. What follows is for the undistorted crystal, and leaves out any vibration that stays imaginary with the long wave's own field. By the others, 1/ε∞ − 1/ε₀, as a mean over directions, is 0.202. The longitudinal polar modes that screen most lie between 27 and 121 meV. One mean stands for them only roughly. Of all this, only ε∞ counts as a value.", "Electrons, at Γ: the conductivity mass is 0.35, and α uses ⟨√m⟩² = 0.35. Summed over the polar modes, α is 1.99, and with a mean phonon of 55 meV the length √(ħ/2mω) is 14.2 Å. The polaron is bound by 112 meV, and its mass is 0.50. None of these numbers for the electrons counts as a value, since the crystal would distort.", "Holes, at Γ: the conductivity mass is 3.9, and α uses ⟨√m⟩² = 4.1. Summed over the polar modes, α is 6.81, and with a mean phonon of 55 meV the length √(ħ/2mω) is 4.1 Å. The polaron is bound by 430 meV, and its mass is 81. The polaron's binding and mass are unsure, since so strongly coupled a carrier may well trap itself and hop, which a large polaron's model doesn't describe. None of these numbers for the holes counts as a value, since the crystal would distort.", "The remaining notes are on the crystal's structure and ground state.", "The crystal lies 11 meV per atom above another structure of this formula, one built by analogy with a form of RbSn₂P₃O₁₂, in space group R-3."]}, "run_times": {"this_property": ["r²SCAN DFPT Γ-point phonons, permittivity and Born charges with their ground state (36 atoms, 25 k-points, further k-points of its own for the field's response): 2.7 min on 16 vCPUs (Intel Xeon).", "r²SCAN single point with band energies (36 atoms, 25 k-points, bands at 56 k-points): 23 s on 16 vCPUs (Intel Xeon).", "Together these used 49 vCPU-minutes."]}}